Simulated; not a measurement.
{"formula": "Co2MnGa", "space_group": "Fm-3m", "property": "lattice thermal conductivity", "of": {"temperature_K": 600}, "method": {"name": "the phonons' Boltzmann equation with three-phonon, four-phonon and isotope scattering but none by electrons or spins, and wave-like tunnelling between branches, on forces from r²SCAN", "program": "The DFT code, phono3py 4.13 and FourPhonon 1.3, with our own scripts for the force constants", "known_error": "In our test on six metals, against the lattice's part in published calculations that have the electrons' scattering, three came within 15% and three were about 2 to 4 times too high, and four carbides and nitrides that we checked for their high values were 4 to 9 times too high."}, "notes": ["The crystal is taken as perfectly ordered, and any mixing of its elements on one kind of site, as in a solid solution, would usually lower the conductivity, and greatly if their masses differ widely.", "The conductivity is a mean over directions, for the perfect lattice as it is at 0 K, whether or not that survives to this temperature.", "The force constants were fitted to the forces in 72 randomly displaced supercells, without the long-range forces of Born charges, which need a gap.", "The forces are those of its ferromagnetic order at 0 K. Heat that the spins carry is left out, and so is their scattering of phonons.", "In r²SCAN the crystal has no gap, or one of under 0.1 eV. Heat that electrons carry, which is most of a good metal's, is left out, and so is their scattering of phonons. In our test, InAs, InSb and black phosphorus, whose calculated gaps are under 0.1 eV, came within 13% of their measured conductivities. Cu, TiC and θ-TaN came within 15% of the lattice's part in published calculations that have that scattering, but W was 4 times as high. Al was about 2 to 3.5 times as high as published even without it.", "The strongest bonds set the cubic forces' share, which says little of a loosely held atom.", "The carriers' medians are weighted by the heat that each mode carries, and that of the free path needn't be the product of the other two. These medians follow whichever modes still carry the heat, so more scattering can raise them.", "Branches are counted from the lowest at each wavevector.", "The phonons' mesh has 3,375 wavevectors, and a listed mode's share of the heat is that of all its equivalent wavevectors together. The modes nearest Γ also stand for the longer waves that the mesh misses, so their shares, and those of the lowest frequencies, depend on the mesh. The four-phonon rates are sampled at random, so the lifetime and share of a mode that is scattered mostly that way can be far off.", "Tunnelling between branches is in the conductivity, and is left out of the shares of the heat and of the medians. Tunnelling isn't calculated again for any figure in grains, with one isotope or without four-phonon scattering.", "The grains' walls are taken to scatter every phonon.", "The heat capacity and the diffusivity too are the vibrations' alone.", "The supercells' electrons are smeared by 0.2 eV, which weakens any anomaly that comes from the Fermi surface.", "Wavevectors q are in the reciprocal axes of the conventional cell.", "The remaining notes are on the crystal's structure and ground state.", "r²SCAN can give a metal moments that are too large, or that the real one lacks, and can choose the wrong order."], "values": {"conductivity_W_per_m_K": 15, "isotopically_pure_conductivity_W_per_m_K": 15, "conductivity_in_100_nm_grains_W_per_m_K": 12, "lattice_thermal_diffusivity_mm2_per_s": 4.2, "isochoric_heat_capacity_MJ_per_m3_K": 3.54, "heat_carriers": {"median_free_path_nm": 13, "median_speed_km_per_s": 2.8, "median_lifetime_ps": 4.7, "percent_of_heat_capacity_that_carries_half_the_heat": 7.2}, "frequency_below_which_heat_is_carried_cm-1": {"50%": 159, "90%": 233}, "percent_of_heat_by_frequency_cm-1": {"0 to 25": 2, "25 to 50": 7, "50 to 75": 6, "75 to 100": 9, "100 to 125": 13, "125 to 150": 10, "150 to 175": 10, "175 to 200": 17, "200 to 225": 13, "225 to 250": 7, "over 250": 4}, "percent_of_heat_by_branch": {"1": 20, "2": 13, "3": 20, "4": 11, "5": 15, "6": 8, "7 to 12": 12}, "modes_that_carry_the_most_heat": [{"branch": 3, "at": "q = (2/15, 0, 0)", "equivalent_wavevectors": 6, "frequency_cm-1": 42, "speed_km_per_s": 5.4, "lifetime_ps": 34, "percent_of_heat": 1.9}, {"branch": 3, "at": "q = (1/15, 1/15, 1/15)", "equivalent_wavevectors": 8, "frequency_cm-1": 45, "speed_km_per_s": 6.6, "lifetime_ps": 14, "percent_of_heat": 1.6}, {"branch": 3, "at": "q = (1/5, 1/15, 1/15)", "equivalent_wavevectors": 24, "frequency_cm-1": 79, "speed_km_per_s": 6.1, "lifetime_ps": 6.5, "percent_of_heat": 1.4}, {"branch": 3, "at": "q = (1/3, 1/5, 1/15)", "equivalent_wavevectors": 48, "frequency_cm-1": 138, "speed_km_per_s": 5.2, "lifetime_ps": 4.9, "percent_of_heat": 1.4}, {"branch": 1, "at": "q = (1/15, 1/15, 1/15)", "equivalent_wavevectors": 8, "frequency_cm-1": 21, "speed_km_per_s": 3.1, "lifetime_ps": 44, "percent_of_heat": 1.2}, {"branch": 2, "at": "q = (1/15, 1/15, 1/15)", "equivalent_wavevectors": 8, "frequency_cm-1": 21, "speed_km_per_s": 3.1, "lifetime_ps": 44, "percent_of_heat": 1.2}, {"branch": 5, "at": "q = (7/15, 1/3, 1/15)", "equivalent_wavevectors": 48, "frequency_cm-1": 193, "speed_km_per_s": 4.1, "lifetime_ps": 5.4, "percent_of_heat": 1.0}, {"branch": 1, "at": "q = (1/5, 1/15, 1/15)", "equivalent_wavevectors": 24, "frequency_cm-1": 42, "speed_km_per_s": 3.9, "lifetime_ps": 12, "percent_of_heat": 1.0}], "heat_capacity_weighted_anharmonic_linewidth_percent_of_frequency": 0.94, "cubic_forces_at_classical_thermal_displacements_percent_of_harmonic": 20, "four_phonon_percent_of_heat_carrying_phonons_scattering": 21, "tunnelling_percent_of_conductivity": 3}, "structure": {"cell": {"a": 5.677}, "sites": [["Co", "8c", 0.25, 0.25, 0.25], ["Mn", "4a", 0, 0, 0], ["Ga", "4b", 0.5, 0.5, 0.5]], "relaxed_in": "r²SCAN", "starting_structure": "a calculated one from the Materials Project"}, "ground_state": {"method": "r²SCAN", "program": "dft", "energy_above_hull_meV_per_atom": 0, "magnetic_order": "ferromagnetic"}, "notes_on_the_results": {"notes": ["The conductivity would be 36% higher without four-phonon scattering, and 5% lower in the relaxation-time approximation.", "Our own correction for the longest sound waves, which phono3py's mesh samples poorly, gives 3% of the conductivity.", "A separate calculation of its harmonic spectrum, by frozen waves, found no imaginary mode at its own wavevectors."]}, "run_times": {"this_property": ["Drawing of randomly displaced supercells: 1 s on 4 vCPUs (AMD EPYC).", "r²SCAN single point, 76 runs (spin-polarised): from 40 s (16 atoms, 100 k-points) to 7.2 min (32 atoms, 120 k-points) on 16 vCPUs, summing to 3.2 h.", "phono3py and FourPhonon, phonon Boltzmann transport with three-phonon scattering and randomly sampled four-phonon processes, after a fit of force constants to given forces (4 atoms, 3,375 three-phonon q-points): 1.8 min on 16 vCPUs (AMD EPYC).", "Together these used 52 vCPU-hours."]}}